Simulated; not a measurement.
{"formula": "V6PtAu", "space_group": "Pm-3", "property": "optical response and colour of a metal", "method": {"name": "r²SCAN", "program": "dft", "known_error": "In our tests on 21 metals, its reflectance near 633 nm missed the measured one by 4 percentage points in the median, but by 19 to 28 in copper, TiN and AuAl₂, and in an earlier test by 38 in VN."}, "notes": ["The spectrum is that of independent particles, without local fields or spin–orbit coupling. The free electrons' damping isn't calculated, but taken as 0.1 eV. The transitions between bands are smeared by 0.1 eV, and their lifetimes, which would smooth peaks and dips, are left out.", "A reflectance is a flat surface's at normal incidence, and the colour is that of its mirror reflection in daylight. They and ε are means over polarisations. The film is free-standing and has that mean ε, and the sunlight is AM1.5G. The sphere is far smaller than the wavelength, and a value for a range is a mean over photon energy.", "These are the figures of the magnetic order that is given, and can change much with that order. The plasma energy and colour can be far off if the moments are false. Its magnetic order, with its orbitals, has less symmetry than the structure, and so adds to any difference between polarisations. Domains, or warmth, would average that part out.", "The lowest plasmon is taken as the first energy at which ε₁ rises through zero with an ε₂ under 2, or under 5 if that zero is sharp. The strongest peak of energy loss can lie far higher. Over 8 eV ε₁ often grazes zero, so the plasmon can be many eV wide, and another zero could have counted. Its energy hasn't been tested against measurement.", "The remaining notes are on the crystal's structure and ground state.", "r²SCAN can give a metal moments that are too large, or that the real one lacks, and can choose the wrong order."], "values": {"unscreened_plasma_energy_of_free_electrons_eV": 2.53, "polarisation_of_plasmon_and_onset": "in the direction in which the crystal conducts best", "lowest_plasmon_eV": 14.22, "interband_onset_eV": null, "reflectance_percent": {"450 nm": 61, "550 nm": 65, "633 nm": 66, "650 nm": 66}, "permittivity_at_633_nm": {"ε1": -6.1, "ε2": 37}, "interband_ε2": {"0.5 eV": 92, "0.75 eV": 61, "1 eV": 51, "1.25 eV": 47, "1.5 eV": 48, "2 eV": 35, "3 eV": 17, "5 eV": 8.2}, "plasmonic_quality_−ε1/ε2_at_633_nm": 0.17, "colour_CIELAB": {"L*": 84, "a*": -1, "b*": 3, "C*": 3}, "sunlight_absorbed_by_an_opaque_piece_percent": 35, "daylight_through_a_10_nm_film_percent": 13, "width_of_hyperbolic_range_eV": null, "absorption_of_a_small_sphere_in_water_um2_per_um3": {"400 to 700 nm": 11, "700 to 1350 nm": 2.8}, "mean_interband_ε2_from_800_to_2500_nm": 56}, "structure": {"cell": {"a": 4.837}, "sites": [["V", "6f", 0.246, 0, 0.5], ["Pt", "1a", 0, 0, 0], ["Au", "1b", 0.5, 0.5, 0.5]], "relaxed_in": "r²SCAN", "starting_structure": "a calculated one from the Open Quantum Materials Database"}, "ground_state": {"method": "r²SCAN", "program": "dft", "energy_above_hull_meV_per_atom": 22, "magnetic_order": "antiferromagnetic"}, "notes_on_the_results": {"notes": ["The free electrons' plasma energy is 2.53 eV (2.9 at 55° from b, 2.3 at 41° from a and 2.3 at 36° from c). The plasmon is given for light polarised in the direction in which the crystal conducts best. That polarisation's ε₁ first rises through zero at 0.76 eV, but with an ε₂ of 59 that is too damped to count as a plasmon. The lowest zero that is sharp, or has little loss, is the plasmon at 14.22 eV.", "For light polarised in the direction in which the crystal conducts best, the ε₂ of the transitions between bands is already over 1 at 0.3 eV, the lowest energy that is looked at, so no onset is given. A clear window, in which it stays under 1 just above the plasmon, is looked for only where the plasmon lies under 5 eV.", "At 633 nm, depending on the polarisation, the reflectance runs from 64 to 67%, a contrast of 3 points.", "The absorption of a small sphere of it in water has no strong, clear peak between 0.5 and 5 eV, but rises to 63 μm² per μm³ by 5 eV. The sphere's plasmon needs ε₁ near −3.5 and a small ε₂.", "From 0.3 eV, the lowest energy that is looked at, to 0.76 eV, ε₁ is negative for one polarisation and positive for another. But to count as hyperbolic it has to be larger in size than ε₂ in both, and no such range is 0.05 eV wide. Within that stretch it comes nearest at 0.61 eV, where ε is −12 + 76i at 55° from a and 13 + 78i at 37° from c.", "The order of its spins splits polarisations that the structure makes alike, so its contrast between polarisations and any hyperbolic range may owe something to that order, and aren't given as values."]}, "run_times": {"this_property": ["r²SCAN single point with independent-particle optics (8 atoms, 864 k-points, 130 bands, k·p interpolation between the k-points, spin-polarised): 1.9 min on 16 vCPUs (AMD EPYC)."]}}